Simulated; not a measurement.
{"formula": "PrDyCrN4", "space_group": "P2_1/m", "property": "electric field gradients and quadrupole couplings", "method": {"name": "r²SCAN", "program": "our DFT code", "known_error": "In our tests on 74 crystals, 83 quadrupole couplings of various elements lay typically 10% from the measured ones, and within 25% four times in five, though small ones can be far off."}, "notes": ["The gradients are for atoms at rest. Vzz is the tensor's principal value of largest size. A coupling is the size of eQVzz/h, for the isotope's tabulated quadrupole moment Q (Stone, IAEA, INDC(NDS)-0833, 2021). A site's number counts its element's sites in the structure's order.", "Any hyperfine field from the 4f moments of Pr and Dy is left out.", "The remaining notes are on the crystal's structure and ground state.", "Pr and Dy are calculated as trivalent, with their 4f electrons held in the core, so those moments and levels are left out. Their PAW files are pslibrary's, regenerated with an added f projector that was set by agreement with VASP.", "The gap in r²SCAN is typically 20 to 30% too narrow, by our tests."], "caution": "Some of these results are doubtful; see the notes after them.", "structure": {"cell": {"a": 5.554, "b": 5.474, "c": 6.846, "beta": 108.2}, "sites": [["Pr", "2e", 0.2197, 0.25, 0.4324], ["Dy", "2e", 0.2936, 0.25, 0.9607], ["Cr", "2e", 0.7388, 0.25, 0.8094], ["N", "2e", 0.9132, 0.25, 0.0603], ["N", "2e", 0.9374, 0.25, 0.6576], ["N", "4f", 0.4681, 0.5058, 0.2435]], "relaxed_in": "r²SCAN", "starting_structure": "a calculated one from the Alexandria database"}, "values": {"sites": {"Pr": {"Vzz_1e21_V_per_m2": null}, "Dy": {"Vzz_1e21_V_per_m2": null}, "Cr": {"Vzz_1e21_V_per_m2": 2.67, "asymmetry": 0.38, "isotope": "53Cr", "quadrupole_coupling_size_MHz": 9.68, "highest_NQR_line_MHz": 4.95}, "N1": {"Vzz_1e21_V_per_m2": -1.54, "asymmetry": 0.19, "Vzz_axis": "towards a neighbouring Cr", "isotope": "14N", "quadrupole_coupling_size_MHz": 0.76, "highest_NQR_line_MHz": 0.606}, "N2": {"Vzz_1e21_V_per_m2": 1.27, "asymmetry": 0.09, "Vzz_axis": "along b", "isotope": "14N", "quadrupole_coupling_size_MHz": 0.63, "highest_NQR_line_MHz": 0.487}, "N3": {"Vzz_1e21_V_per_m2": -1.25, "asymmetry": 1.0, "isotope": "14N", "quadrupole_coupling_size_MHz": 0.62, "highest_NQR_line_MHz": 0.62}}}, "ground_state": {"method": "r²SCAN", "program": "our DFT code", "energy_above_hull_meV_per_atom": 34, "magnetic_order_without_4f_moments": "none"}, "notes_on_the_results": {"notes": ["In 10²¹ V/m², Vzz comes out as −13.1 (asymmetry 0.23) at Pr and −20.6 (asymmetry 0.73) at Dy. That isn't given as a value, since the 4f electrons are frozen as a round shell, which leaves out their own gradient.", "By Löwdin's projections, N1's p orbital along the axis of Vzz holds 1.34 electrons, and the two across it 1.34 each on average; N2's p orbital along the axis of Vzz holds 1.37 electrons, and the two across it 1.37 each on average; N3's p orbital along the axis of Vzz holds 1.38 electrons, and the two across it 1.35 each on average. These counts move charge from anions to cations, so they compare only between sites with like neighbours, and to about 0.03 electron. In our tests an imbalance of under 0.2 electron followed the gradient poorly.", "Where the asymmetry is near 1, Vzz's sign and axis say little."]}, "run_times": {"this_property": ["Our DFT code, r²SCAN single point with electric field gradients (14 atoms, 200 k-points): 33 s on 4 vCPUs (Intel Xeon).", "Our DFT code, r²SCAN single point (14 atoms, 200 k-points): 29 s on 4 vCPUs (Intel Xeon).", "Together these used 4.1 vCPU-minutes."]}}